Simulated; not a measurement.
{"formula": "Ca2(O2)Cl2", "space_group": "C2/m", "property": "refractive index and optical absorption", "method": {"name": "r²SCAN+rVV10 by independent particles, moved to HSE06's gap, without excitons, local fields, phonons or spin–orbit coupling", "program": "dft", "known_error": "In our tests on 54 crystals with direct gaps over 1.2 eV, it missed the refractive index measured below the gap by 3% on average, while Abbe numbers were about a quarter too high, and absorption near the edge was often only half the measured."}, "notes": ["Local fields would lower the index and the absorption most for light polarised perpendicular to its layers. In our tests on four layered semiconductors, that index less the one within the layers was 0.2 to 0.6 too high, so a large birefringence may be half the real one, and a small one many times too small or of the wrong sign.", "Local fields, which are strong in an O–O pair, would lower the index most along its bond, and can halve the birefringence.", "Coordinates of k are in the reciprocal axes of the conventional cell.", "The remaining notes are on the crystal's structure and ground state.", "The gap in r²SCAN+rVV10 is typically 20 to 30% too narrow, by our tests."], "caution": "The crystal's structure or ground state is in some doubt; see the notes after the results.", "structure": {"cell": {"a": 6.17, "b": 4.381, "c": 8.547, "beta": 93.36}, "sites": [["Ca", "4i", 0.2032, 0, 0.8323], ["O", "4g", 0, 0.3297, 0], ["Cl", "4i", 0.196, 0, 0.3327]], "relaxed_in": "r²SCAN+rVV10", "starting_structure": "a calculated one from the Alexandria database"}, "values": {"refractive_index_at_long_wavelengths": 1.69, "electronic_permittivity": 2.84, "refractive_index_at_589_nm": 1.7, "refractive_index_at_589_nm_by_polarisation": {"at 31° from c": 1.65, "at 35° from a": 1.69, "along b": 1.77}, "birefringence_at_long_wavelengths": 0.11, "birefringence_at_589_nm": 0.114, "abbe_number": 56, "onset_of_direct_absorption_at_1_per_μm_eV": 5.3, "onset_above_band_gap_eV": 0.27, "onset_of_direct_absorption_at_10_per_μm_eV": 8.09, "direct_absorption_at_589_nm_per_μm": 0, "efficiency_of_an_ideal_solar_cell_0.5_μm_thick_by_direct_absorption_percent": 0.0}, "ground_state": {"method": "r²SCAN+rVV10", "program": "dft", "energy_above_hull_meV_per_atom": 41, "magnetic_order": "none"}, "notes_on_the_results": {"notes": ["Every transition is moved up by 1.57 eV, which makes the least direct gap 5.26 eV, as in HSE06. The band gap in HSE06 is 5.03 eV, and without phonons nothing is absorbed between the two.", "The transition across r²SCAN+rVV10's least direct gap, at a point near k = (0, 0.52, 0.5), is weak: its Kane energy 2|p|²/m is 0.04 eV, as a mean over polarisations. No transition at that point up to 3.0 eV higher has a mean Kane energy of 1 eV.", "Some polarisation reaches 1 per μm at 5.26 eV, and at 6.58 eV all of them do, a spread of 1.32 eV. The first polarisation lies along c and the last at 8° from a, 79° apart. In between, the strongest absorption falls back to 1.3 per μm, at 6.28 eV.", "Up to 12 eV, the mean ε₂, smoothed by 0.1 eV, has a peak of 6.7 at 10.1 eV.", "The onsets share the error of HSE06's gap. In our tests on crystals other than halides to which it gave 4 to 6 eV, HSE06 missed 14 measured band gaps by 0.4 eV on average, nearly always too narrow, and 28 edges of absorption by as much, either way.", "The remaining notes are on the crystal's structure and ground state.", "Learned potentials relaxed some other structures of this formula and put them higher, and DFT didn't calculate them, so one may still be lower."]}, "run_times": {"this_property": ["HSE06 single point with band energies (6 atoms, 50 k-points, bands at 7 k-points): 5 s on 16 vCPUs (AMD EPYC).", "r²SCAN+rVV10 single point with independent-particle optics (6 atoms, 180 k-points, 57 bands, k·p interpolation between the k-points): 68 s on 4 vCPUs (Intel Xeon).", "r²SCAN+rVV10 single point with independent-particle optics (6 atoms, 180 k-points, 1 k-point for the optics, 23 empty bands): 17 s on 4 vCPUs (Intel Xeon).", "Together these used 7.0 vCPU-minutes."]}}